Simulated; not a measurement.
{"formula": "C7H10I2N2OSe", "space_group": "P-1", "property": "refractive index and optical absorption", "method": {"name": "r²SCAN+rVV10 by independent particles, moved to HSE06's gap, without excitons, local fields, phonons or spin–orbit coupling", "program": "dft", "known_error": "In our tests on three crystals of molecules or rare-gas atoms the refractive index was 6 to 9% too high, partly because their relaxed cells are denser than the measured ones."}, "notes": ["Local fields, which are strong in a molecule or a molecular ion, would lower the index most along its bonds, and can halve the birefringence, though they hardly changed a carbonate's. If p, d or f levels of I form a band edge, spin–orbit coupling mixes them, which can brighten a weak or forbidden transition, though not one that parity forbids, and can shrink the spread between polarisations.", "The onsets rest on HSE06's gap, which is too narrow in such crystals, and leave out excitons, which lower a real edge and so take back much of that error, or reverse it. In our two tests, that gap lay 0.3 and 0.4 eV above the measured edge of absorption.", "Coordinates of k are in the reciprocal axes of the conventional cell.", "The remaining notes are on the crystal's structure and ground state.", "In a crystal of molecules, the gap in r²SCAN+rVV10 was typically 35 to 45% narrower than by G₀W₀ in our tests.", "With spin–orbit coupling a gap in r²SCAN+rVV10 is usually too narrow, so it needn't be nearer the real one than the gap without."], "caution": "Some of these results are doubtful; see the notes after them.", "values": {"refractive_index_at_long_wavelengths": 2.01, "electronic_permittivity": 4.17, "refractive_index_at_589_nm": 2.15, "refractive_index_at_589_nm_by_polarisation": {"at 21° from b": 1.67, "at 47° from c": 2.0, "at 35° from a": 2.8}, "birefringence_at_long_wavelengths": 0.848, "birefringence_at_589_nm": 1.134, "abbe_number": 8.1, "onset_of_direct_absorption_at_1_per_μm_eV": 3.11, "onset_above_band_gap_eV": 0.16, "onset_of_direct_absorption_at_10_per_μm_eV": 3.54, "direct_absorption_at_589_nm_per_μm": 0, "efficiency_of_an_ideal_solar_cell_0.5_μm_thick_by_direct_absorption_percent": 3.9}, "structure": {"cell": {"a": 6.562, "b": 7.585, "c": 12.918, "alpha": 76.83, "beta": 88.07, "gamma": 74.73}, "sites": [["C", "2i", 0.0105, 0.4768, 0.2506], ["C", "2i", 0.0032, 0.6907, 0.067], ["C", "2i", 0.045, 0.3082, 0.4324], ["C", "2i", 0.1334, 0.5466, 0.1586], ["C", "2i", 0.1462, 0.7638, 0.9822], ["C", "2i", 0.2017, 0.5021, 0.7499], ["C", "2i", 0.3013, 0.5742, 0.6561], ["H", "2i", 0.0976, 0.1927, 0.9032], ["H", "2i", 0.1035, 0.3709, 0.9678], ["H", "2i", 0.0539, 0.8627, 0.9146], ["H", "2i", 0.2307, 0.7263, 0.5012], ["H", "2i", 0.2262, 0.423, 0.1313], ["H", "2i", 0.2503, 0.6044, 0.1884], ["H", "2i", 0.2515, 0.6495, 0.9523], ["H", "2i", 0.2453, 0.8353, 0.0143], ["H", "2i", 0.3001, 0.4249, 0.8193], ["H", "2i", 0.2857, 0.3802, 0.3437], ["O", "2i", 0.4913, 0.558, 0.644], ["N", "2i", 0.1278, 0.3832, 0.3425], ["N", "2i", 0.1635, 0.6715, 0.5692], ["Se", "2i", 0.2206, 0.1835, 0.5526], ["I", "2i", 0.0932, 0.9153, 0.3154], ["I", "2i", 0.4468, 0.0107, 0.1898]], "relaxed_in": "r²SCAN+rVV10", "starting_structure": "a measured one from the Crystallography Open Database"}, "ground_state": {"method": "r²SCAN+rVV10", "program": "dft", "energy_above_hull_meV_per_atom": 202, "magnetic_order": "none"}, "notes_on_the_results": {"notes": ["Every transition is moved up by 0.65 eV, which makes the least direct gap 2.97 eV, as in HSE06. The band gap in HSE06 is 2.94 eV, and without phonons nothing is absorbed between the two.", "The transition across r²SCAN+rVV10's least direct gap, at a point near k = (−0.43, 0.23, 0.08), is weak: its Kane energy 2|p|²/m is 0.02 eV, as a mean over polarisations. The first transition at that point whose mean Kane energy is 1 eV or more lies 0.62 eV higher.", "Some polarisation reaches 1 per μm at 2.97 eV, and at 3.62 eV all of them do, a spread of 0.64 eV. The first polarisation lies at 32° from c and the last at 23° from b, 78° apart. In between, the strongest absorption falls back to 0.90 per μm, at 3.04 eV.", "Up to 10 eV, the mean ε₂, smoothed by 0.1 eV, has 5 peaks, of which the lowest in energy and the most prominent are 15 at 3.8 eV, 2.1 at 6.0 eV, 2.3 at 7.4 eV and 3.2 at 8.9 eV.", "The mean indices, the absorption, its onsets and the efficiency are from n and k averaged over the three principal polarisations, whose permittivities are the eigenvalues of the complex tensor. The electronic permittivity is the mean of those eigenvalues in the static limit, and so needn't be the mean index squared.", "Sunlight (AM1.5G) offers 2.2 mA/cm² above the band gap of 2.94 eV, of which a film 500 nm thick on a mirror, with no reflection at its front, absorbs 1.6. With only the radiative loss of a perfect absorber with that gap, a film's efficiency would be 3.9%.", "Spin–orbit coupling, which is left out, narrows the least direct gap by 0.19 eV, and may move the onsets by as much."]}, "run_times": {"this_property": ["HSE06 single point with band energies (46 atoms, 18 k-points, bands at 8 k-points): 51 s on 32 vCPUs (Intel Xeon).", "r²SCAN+rVV10 single point with independent-particle optics (46 atoms, 36 k-points, 236 bands, k·p interpolation between the k-points): 95 s on 16 vCPUs (Intel Xeon).", "r²SCAN+rVV10 single point with independent-particle optics (46 atoms, 36 k-points, 1 k-point for the optics, 64 empty bands): 25 s on 16 vCPUs (AMD EPYC).", "Together these used 59 vCPU-minutes."]}}